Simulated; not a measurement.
{"material": "amorphous La₂Si₂O₇", "defect": "As in place of Si", "method": "These results are calculated by density functional theory, in the hybrid HSE06 unless a key names another functional. The film is modelled by 6 periodic cells, with no surface, which were chosen from 8 for a low energy, a wide gap and few dangling bonds. First the learned potential PET-MAD-S 1.6 quenched them from the melt at about 70 K/ps, with springs to keep hot anions from pairing. r²SCAN then aged each by keeping whichever of over 100 local disturbances lowered it, and r²SCAN+rVV10 relaxed it to zero stress. Plain r²SCAN then relaxed its atoms once more. Each site is a random Si atom of a cell. The film only relaxes about the defect, and isn't melted or annealed with it, so an impurity that was there during growth may be bonded otherwise. Our plane-wave PAW DFT code relaxed each charge at fixed volume and spin, first in r²SCAN (500 eV) from distorted starts and from the neighbouring charges' structures, and then in HSE06 (450 eV) from the best of those, at Γ. Spin–orbit coupling and zero-point motion are left out. Charged cells have Kumagai and Oba's correction, and vertical levels that of Gake et al., both in our own code, with the film's dielectric constants from perturbation theory in r²SCAN, at Γ in one to three of its cells.", "known_error": "In our tests, mostly on vacancies, H and main-group guests in oxides and nitrides, a site's thermodynamic level in HSE06 moved by 0.05 eV in VASP at the same structures (root mean square), by 0.2 in a cell four times as large, and by 0.2 with 60% more starts, which moved a mean of six sites by 0.1. Most hardly moved, and a few by 1 eV or more. Those starts moved HSE06's vertical levels by 0.4 eV, and formation energies in both HSE06 and r²SCAN by 0.2, apart from two sites in Si₃N₄. Where we compared them, HSE06's gaps of such cells lay from about 1.5 eV under measured ones (SiO₂ and AlN) to about 1 over (Nb₂O₅), so whether a level near an edge is in a real film's gap isn't settled.", "check_against_measurements": "In HSE06, eleven vertical levels in amorphous oxides were 0.9 eV from measured absorption, photoemission and detrapping energies (root mean square), which misses our bar of 0.6, though an absorption also has the attraction that these leave out. The error in a change was 1.2 eV, against 2.1 for predicting none. HSE06's thermodynamic levels in two silicate glasses failed against redox potentials in melts: under 80% of pairs were in order, and changes were worse than predicting none. A melt compensates each charge and these cells don't, and the errors follow the defect's charge, by about 1 eV for each unit.", "definitions": "A level is the Fermi level at which two relaxed charges are equal in energy, whatever barrier lies between them. A vertical level keeps the atoms of its first charge, and has no attraction between electron and hole. Each method's edges are its own highest filled and lowest empty levels of the same cell with nothing added. They can be tail states, and they and the film's own traps can lie on the miscoordinated atoms that a fast quench leaves. U is the level at which a charge gains an electron less that at which it loses one. It is given only at sites where every carrier is on or beside the defect, and the spin on the As changes in both steps with no bond between anions made or broken, so its mean needn't be the difference of the mean levels. A carrier counts as spread if under about half of it lies in a sphere of 15 atoms' volume. So small a cell can't hold a shallow, hydrogen-like state. A state with no unpaired electron is spin-restricted. Each method has its own state of each charge, which is the lowest that it found, except that one with a spread carrier has to be 0.7 eV lower to count, and one with a carrier trapped elsewhere 0.5 eV. Charges that weren't tried can be lower, as the film itself can trap further carriers. A bond is any contact within 0.45 Å of the covalent radii's sum that no third atom bridges at over 80°. Formation energies have the Fermi level at the method's own valence edge, and exchange atoms with black As and Si. They leave out what the glass itself gained, where undoing the defect shows a gain. If the As held all the change, its formal valence would be the charge plus 4. An atom's spin or share is that in its Voronoi cell.", "charges_tried": ["+1", "0", "−1"], "site": "1 of 6", "place_angstrom": [0.31, 11.45, 7.35], "bonds_of_the_Si_that_was_there_in_r2scan": "O at 1.60, O at 1.62, O at 1.64, O at 1.70 Å", "the_host_cells_atoms_by_number_of_bonds_in_r2scan": {"La": {"6": 1, "7": 9, "8": 8, "9": 2}, "O": {"2": 4, "3": 41, "4": 25}, "Si": {"4": 20}}, "structure_before_relaxing_made_from_the_r2scan_host": {"lattice_angstrom": [[11.653, -0.298, -0.091], [-0.302, 11.568, 0.179], [-0.093, 0.178, 11.72]], "positions_angstrom": {"La1": [3.05, 7.36, 1.51], "La2": [6.47, 0.7, 4.07], "La3": [3.47, 11.09, 6.94], "La4": [6.36, 5.7, 11.92], "La5": [8.95, 8.42, 9.09], "La6": [4.01, 3.7, 6.88], "La7": [3.03, 3.12, 10.58], "La8": [7.84, 4.84, 3.77], "La9": [9.63, 1.43, 6.59], "La10": [5.71, 7.01, 6.27], "La11": [9.17, 8.69, 0.76], "La12": [8.57, 8.97, 4.64], "La13": [1.83, 1.69, 4.44], "La14": [5.5, 8.92, 10.52], "La15": [0.8, 5.25, 5.15], "La16": [1.0, 9.19, 10.08], "La17": [8.25, 2.03, 0.75], "La18": [0.55, 9.43, 4.1], "La19": [9.4, 4.16, 9.6], "La20": [11.39, 0.55, 10.9], "O21": [3.84, 5.47, 2.42], "O22": [8.76, 4.33, 6.16], "O23": [4.44, 1.96, 8.68], "O24": [2.73, 4.1, 4.5], "O25": [10.22, 10.45, 3.8], "O26": [8.05, 2.73, 8.0], "O27": [0.82, 5.03, 11.79], "O28": [10.61, 6.12, 10.33], "O29": [3.31, 9.56, 11.32], "O30": [4.71, 10.83, 9.09], "O31": [1.0, 10.98, 5.93], "O32": [3.72, 4.87, 9.14], "O33": [5.69, 11.17, 6.44], "O34": [7.97, -0.02, 8.05], "O35": [0.23, 3.85, 2.39], "O36": [10.78, 2.97, 7.98], "O37": [6.52, 0.99, 10.16], "O38": [7.56, 9.22, 2.39], "O39": [1.23, 7.6, 6.42], "O40": [7.45, 6.61, 2.19], "O41": [8.63, 6.14, 8.18], "O42": [8.06, 11.12, 5.7], "O43": [10.46, 9.49, 10.63], "O44": [6.14, 7.95, 4.11], "O45": [10.28, 7.98, 2.83], "O46": [1.17, 2.32, 9.37], "O47": [5.41, 7.98, 1.34], "O48": [3.39, 6.13, 6.46], "O49": [8.51, 0.49, 2.81], "O50": [10.4, 10.99, 7.6], "O51": [1.55, 3.96, 7.16], "O52": [1.65, 11.4, 3.25], "O53": [1.45, 2.31, 0.5], "O54": [10.66, 6.03, 1.2], "O55": [1.34, 11.13, 11.65], "O56": [3.66, 11.09, 1.59], "O57": [4.09, 11.18, 4.22], "O58": [7.81, 4.11, 11.17], "O59": [0.66, 1.55, 6.87], "O60": [7.17, 2.53, 5.49], "O61": [6.12, 1.41, 1.72], "O62": [10.69, 6.03, 6.61], "O63": [3.95, 0.71, 10.83], "O64": [10.16, -0.5, 1.01], "O65": [0.85, 6.93, 3.27], "O66": [4.82, 3.41, 0.33], "O67": [7.3, 9.07, 7.2], "O68": [8.18, 6.73, 5.61], "O69": [11.04, 1.25, 2.76], "O70": [9.22, 3.16, 2.77], "O71": [10.53, 2.89, 11.73], "O72": [5.28, 4.91, 4.62], "O73": [1.35, 10.97, 8.48], "O74": [6.67, 3.88, 2.0], "O75": [4.08, 6.75, 11.0], "O76": [11.21, 8.07, 8.29], "O77": [10.62, 8.46, 5.73], "O78": [5.19, 7.18, 8.74], "O79": [3.65, 8.7, 6.68], "O80": [7.6, 7.63, 10.94], "O81": [2.58, 7.3, 8.74], "O82": [3.49, 1.66, 5.88], "O83": [9.09, 1.1, 10.24], "O84": [4.41, 2.93, 3.01], "O85": [7.55, 10.25, 10.46], "O86": [6.26, 4.59, 7.09], "O87": [11.2, 2.86, 4.73], "O88": [2.76, 9.1, 3.09], "O89": [10.27, 5.47, 3.82], "O90": [0.98, 7.61, 11.83], "Si91": [9.04, 5.86, 6.67], "Si92": [5.41, 2.85, 1.72], "Si93": [0.38, 3.47, 0.78], "Si94": [5.01, 0.74, 9.56], "Si95": [6.53, 7.95, 2.53], "Si96": [10.01, -0.03, 2.56], "Si97": [7.11, 10.66, 6.96], "Si98": [7.39, 3.51, 6.77], "Si99": [7.89, 0.19, 9.69], "Si100": [11.33, 7.54, 6.81], "Si101": [3.9, 6.44, 9.42], "Si102": [0.68, 2.85, 7.93], "Si103": [2.75, 7.46, 7.09], "Si104": [-0.1, 6.41, 11.7], "Si105": [10.93, 6.48, 2.76], "Si106": [3.11, 10.69, 3.06], "Si107": [4.08, 4.46, 3.64], "Si108": [2.93, 11.05, 11.85], "Si109": [10.71, 2.8, 3.18], "As110": [0.31, 11.45, 7.35]}}, "gap_in_hse06_ev": 6.17, "gap_in_r2scan_ev": 4.92, "levels": [{"charges": "+1/0", "above_valence_edge_in_hse06_ev": 3.71, "below_conduction_edge_in_hse06_ev": 2.45, "above_valence_edge_in_r2scan_ev": 2.82}, {"charges": "0/−1", "above_valence_edge_in_hse06_ev": 2.72, "below_conduction_edge_in_hse06_ev": 3.44, "above_valence_edge_in_r2scan_ev": 1.98}, {"charges": "+1/−1", "above_valence_edge_in_hse06_ev": 3.22, "below_conduction_edge_in_hse06_ev": 2.95, "above_valence_edge_in_r2scan_ev": 2.4}], "vertical_levels": [{"from_charge": "0", "to_charge": "+1", "above_valence_edge_in_hse06_ev": 1.04, "below_conduction_edge_in_hse06_ev": 5.13}, {"from_charge": "0", "to_charge": "−1", "above_valence_edge_in_hse06_ev": 4.59, "below_conduction_edge_in_hse06_ev": 1.58}, {"from_charge": "−1", "to_charge": "0", "above_valence_edge_in_hse06_ev": 0.96, "below_conduction_edge_in_hse06_ev": 5.21}], "u_by_charge_in_hse06_ev": {"0": -0.99}, "states_in_hse06": [{"charge": "+1", "unpaired_electrons": 0, "lowest_of_the_charges_tried_at_fermi_levels": "below 3.22 eV", "formation_energy_in_r2scan_ev": 2.9, "correction_included_in_hse06_ev": 0.19, "bonds_of_the_added_As": "O at 1.65, O at 1.67, O at 1.68, O at 1.75 Å", "unpaired_electrons_tried_in_either_method": [0], "starts": {"HSE06": 1, "r²SCAN": 7}, "largest_force_ev_per_angstrom": 0.036, "relaxed_positions_of_atoms_that_moved_over_0.15_angstrom": {"La9": [9.55, 1.58, 6.55]}}, {"charge": "0", "unpaired_electrons": 1, "carriers": "on or beside the defect", "formation_energy_in_r2scan_ev": 5.72, "bonds_of_the_added_As": "O at 1.71, O at 1.81, O at 1.84, O at 1.87 Å", "atoms_with_most_spin": [{"atom": "As110", "spin": 0.37}, {"atom": "O50", "spin": 0.25, "from_the_added_atom_angstrom": 1.8, "bonds": "As at 1.81, La at 2.52, La at 2.61 Å"}, {"atom": "O31", "spin": 0.23, "from_the_added_atom_angstrom": 1.9, "bonds": "As at 1.87, La at 2.46, La at 2.55, La at 2.59 Å"}], "unpaired_electrons_tried_in_either_method": [1], "starts": {"HSE06": 1, "r²SCAN": 14}, "largest_force_ev_per_angstrom": 0.033, "relaxed_positions_of_atoms_that_moved_over_0.15_angstrom": {"La5": [8.9, 8.28, 9.2], "La9": [9.55, 1.48, 6.77], "La20": [11.32, 0.53, 10.72], "O31": [1.19, 11.0, 5.84], "O33": [5.78, 11.01, 6.32], "O42": [8.24, 11.09, 5.84], "O43": [10.42, 9.33, 10.71], "O50": [10.49, 11.43, 8.44], "As110": [0.18, 11.29, 7.39]}}, {"charge": "−1", "unpaired_electrons": 0, "carriers": "on or beside the defect", "lowest_of_the_charges_tried_at_fermi_levels": "above 3.22 eV", "formation_energy_in_r2scan_ev": 7.71, "correction_included_in_hse06_ev": 0.05, "bonds_of_the_added_As": "O at 1.74, O at 1.81, O at 1.90 Å", "unpaired_electrons_tried_in_either_method": [0, 2], "starts": {"HSE06": 1, "r²SCAN": 17}, "largest_force_ev_per_angstrom": 0.057, "relaxed_positions_of_atoms_that_moved_over_0.15_angstrom": {"La5": [8.88, 8.25, 9.21], "La9": [9.55, 1.46, 6.81], "La20": [11.31, 0.55, 10.73], "O31": [1.46, 11.0, 5.62], "O33": [5.74, 10.99, 6.31], "O34": [7.83, 0.03, 8.1], "O37": [6.41, 0.91, 10.24], "O42": [8.22, 11.07, 5.87], "O43": [10.39, 9.26, 10.71], "O50": [10.47, 11.54, 8.62], "O52": [1.67, 11.5, 3.01], "O56": [3.68, 11.06, 1.42], "O57": [4.13, 11.28, 4.03], "O59": [0.54, 1.48, 6.79], "O63": [3.8, 0.68, 10.69], "O73": [1.35, 10.83, 8.41], "O76": [11.09, 8.15, 8.21], "O83": [8.94, 1.12, 10.34], "Si106": [3.12, 10.77, 2.91], "Si108": [2.84, 11.01, 11.73], "As110": [-0.05, 11.23, 7.44]}}]}